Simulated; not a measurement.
{"formula": "CaCu2O3", "space_group": "Pmmn", "property": "dielectric response", "method": {"name": "PBEsol+U (U = 7 eV on Cu) perturbation theory, at 0 K, in its magnetic order and averaged over that order's domains", "program": "our DFT code", "known_error": "In our tests of PBEsol on magnetic insulators, nearly all with a U, the electronic permittivity was typically 17% above the measured one (17 crystals, whose mean errors ran from 5 to 40%), and the static one typically 15% off, mostly too high, and at worst by about 43% (19, many measured at room temperature)."}, "notes": ["The indices and the reflectance, at normal incidence, hold well below the gap and above the vibrations, and the polarisability is by Clausius and Mossotti's relation. A single permittivity is a mean over directions, and the single index and the reflectance follow from the mean electronic permittivity. The principal indices are listed lowest first, and the birefringence is their spread.", "Tensors have x along a and y in the plane of a and b, and a Born tensor is that of the atom at its site's listed position, with a row for each direction of the field. An element's sites are numbered in the structure's order.", "The listed frequencies are harmonic, at Γ and transverse, with each degenerate set given once. Stability away from Γ wasn't calculated.", "The remaining notes are on the crystal's structure and ground state.", "r²SCAN can choose the wrong magnetic order, or give one to a crystal that really has none."], "caution": "Some of these results are doubtful; see the notes after them.", "values": {"static_permittivity": 14.0, "electronic_permittivity": 7.89, "ionic_permittivity": 6.08, "refractive_index": 2.81, "principal_refractive_indices": [2.039, 2.404, 3.705], "birefringence": 1.666, "reflectance_below_the_gap": 0.226, "electronic_polarisability_Å3_per_formula_unit": 11.9, "static_permittivity_tensor": [[21.4, 0, 0], [0, 11.6, 0], [0, 0, 8.89]], "electronic_permittivity_tensor": [[13.7, 0, 0], [0, 5.78, 0], [0, 0, 4.16]], "born_charges_e": [{"site": "Ca", "mean": 2.52, "tensor": [[2.39, 0, 0], [0, 2.56, 0], [0, 0, 2.6]]}, {"site": "Cu", "mean": 1.83, "tensor": [[2.7, 0, 0], [0, 1.82, -0.59], [0, -0.25, 0.98]]}, {"site": "O1", "mean": -2.04, "tensor": [[-1.94, 0, 0], [0, -2.52, 0], [0, 0, -1.67]]}, {"site": "O2", "mean": -2.07, "tensor": [[-2.93, 0, 0], [0, -1.84, -0.19], [0, 0.09, -1.45]]}], "infrared_active_frequencies_cm-1": [91, 148, 196, 200, 220, 290, 291, 376, 390, 510, 512, 569, 581], "permittivity_that_each_adds": [0.42, 0.2, 0.18, 0.43, 0.0, 0.46, 0.8, 2.36, 0.36, 0.19, 0.24, 0.4, 0.04], "other_optical_frequencies_cm-1": [79, 113, 122, 127, 170, 174, 202, 208, 228, 237, 290, 301, 374, 402, 428, 436, 498, 516, 529, 620], "highest_polar_longitudinal_frequency_cm-1": 647}, "structure": {"origin_choice": 2, "cell": {"a": 4.046, "b": 10.243, "c": 3.524}, "sites": [["Ca", "2a", 0.25, 0.25, 0.1167], ["Cu", "4e", 0.25, 0.5846, 0.3767], ["O", "2b", 0.25, 0.75, 0.1516], ["O", "4e", 0.25, 0.0844, 0.5912]], "relaxed_in": "r²SCAN", "starting_structure": "a calculated one from the Materials Project"}, "ground_state": {"method": "r²SCAN", "program": "our DFT code", "energy_above_hull_meV_per_atom": 36, "magnetic_order": "antiferromagnetic"}, "notes_on_the_results": {"notes": ["Perturbation theory here doesn't take r²SCAN with spin, so the crystal was relaxed again in PBEsol+U, with a U of 7 eV on Cu. These results are for that crystal, and the structure that is given is the one from which it began. The new cell is 1.9% smaller, and its gap on the k-mesh is 1.49 eV.", "Of the 6.08 that the ions add to the mean permittivity, 2.36 comes from the vibration at 376 cm⁻¹ (kinetic energy 82% O and 16% Cu) and 0.80 from that at 291 cm⁻¹ (82% O and 14% Ca). The lowest vibration that adds 0.1 or more is at 91 cm⁻¹ (82% Cu and 16% O), and adds 0.42. The polar vibrations' mean frequency, weighted by what each adds and taken over inverse squares, is 233 cm⁻¹.", "The lowest optical vibration's kinetic energy is 60% Cu, 24% Ca and 16% O, and the highest one's 82% O and 16% Cu.", "With so narrow a gap the electronic permittivity can be far off.", "Whether it has a gap depends on its magnetic state, since it is a metal in at least one other that was tried.", "The structure's symmetry forbids piezoelectricity.", "A separate calculation in HSE06, on the structure that is given, gave a mean electronic permittivity of 4.65. HSE06 was usually the nearer to measurement in our tests on magnets, so this record's electronic permittivity and indices may be too high by more than its known error says. But with so narrow a gap HSE06's can be far off too.", "The remaining notes are on the crystal's structure and ground state.", "An estimate puts this formula's other structure higher. It rests on a stored DFT result in VASP's r²SCAN, shifted by a fit to the scale of our DFT code's r²SCAN. Only the shift depends on a structure that a learned potential relaxed.", "Without a U, the gap in r²SCAN of a compound with moments on an open d shell can be several times too narrow."]}, "run_times": {"this_property": ["Our DFT code, PBEsol+U single point, 4 runs (24 atoms, spin-polarised): from 7 s (18 k-points, light settings) to 18 s (40 k-points) on 4 vCPUs (AMD EPYC), summing to 46 s.", "Our DFT code, PBEsol+U single point (24 atoms, 144 k-points, spin-polarised): 21 s on 16 vCPUs (AMD EPYC).", "Our DFT code, PBEsol+U search for the lowest filling of the orbitals, 2 runs (24 atoms, 8 k-points, spin-polarised, light settings): 5 to 11 s each on 4 vCPUs (AMD EPYC).", "Our DFT code, PBEsol+U relaxation (24 atoms, 40 k-points, spin-polarised, 10 steps): 3.3 min on 16 vCPUs (Intel Xeon).", "Our DFT code, PBEsol+U single point with band energies, 3 runs (24 atoms, 144 k-points, spin-polarised): from 24 s (bands at 100 k-points) to 46 s (bands at 31 k-points) on 16 vCPUs, summing to 1.7 min.", "Our DFT code, PBEsol+U DFPT Γ-point phonons, permittivity and Born charges with their ground state (24 atoms, 84 k-points, 128-point k-mesh for the field's response in a reduced basis, spin-polarised): 93 min on 16 vCPUs (AMD EPYC).", "Together these used 26 vCPU-hours."]}}